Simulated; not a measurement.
{"formula": "Ba3CoSb2O9", "space_group": "P6_3/mmc", "property": "electronic permittivity and Born charges", "method": {"name": "HSE06 perturbation theory, with the ions held, on the structure from r²SCAN+U (U = 2.3 eV on Co), in its magnetic order and averaged over that order's domains", "program": "dft", "known_error": "In our tests of HSE06 on 15 magnetic insulators, beside four in which it gave no value or didn't finish, the electronic permittivity was typically 6% from the measured one, and no crystal's mean error was much over 10%, except in two compounds of Eu, whose values were 20 and 51% too high."}, "notes": ["The indices and the reflectance, at normal incidence, hold well below the gap and above the vibrations, and the polarisability is by Clausius and Mossotti's relation. A single permittivity is a mean over directions, and the single index and the reflectance follow from the mean electronic permittivity. The principal indices are listed lowest first, and the birefringence is their spread.", "Tensors have x along a and y in the plane of a and b, and a Born tensor is that of the atom at its site's listed position, with a row for each direction of the field. An element's sites are numbered in the structure's order.", "The structure's stability wasn't tested in HSE06.", "The values leave out spin–orbit coupling.", "The remaining notes are on the crystal's structure and ground state.", "In our tests on oxides, the gap in r²SCAN with a U missed measured ones by 0.5 eV on average, and was about as often too wide as too narrow.", "r²SCAN+U can choose the wrong magnetic order, or give one to a crystal that really has none."], "caution": "Some of these results are doubtful; see the notes after them.", "structure": {"cell": {"a": 5.868, "c": 14.514}, "sites": [["Ba", "2b", 0, 0, 0.25], ["Ba", "4f", "1/3", "2/3", 0.0877], ["Co", "2a", 0, 0, 0], ["Sb", "4f", "1/3", "2/3", 0.6518], ["O", "6h", 0.5186, 0.0372, 0.25], ["O", "12k", 0.1696, 0.3392, 0.5844]], "relaxed_in": "r²SCAN+U (U = 2.3 eV on Co)", "starting_structure": "a measured one from the Crystallography Open Database"}, "values": {"electronic_permittivity": 3.81, "refractive_index": 1.95, "principal_refractive_indices": [1.941, 1.941, 1.974], "birefringence": 0.033, "reflectance_below_the_gap": 0.104, "electronic_polarisability_Å3_per_formula_unit": 25.0, "electronic_permittivity_tensor": [[3.77, 0, 0], [0, 3.77, 0], [0, 0, 3.9]], "born_charges_e": [{"site": "Ba1", "mean": 2.73, "tensor": [[2.8, 0, 0], [0, 2.8, 0], [0, 0, 2.59]]}, {"site": "Ba2", "mean": 2.82, "tensor": [[2.88, 0, 0], [0, 2.88, 0], [0, 0, 2.71]]}, {"site": "Co", "mean": 2.68, "tensor": [[2.65, 0, 0], [0, 2.65, 0], [0, 0, 2.75]]}, {"site": "Sb", "mean": 4.26, "tensor": [[3.94, 0, 0], [0, 3.94, 0], [0, 0, 4.91]]}, {"site": "O1", "mean": -2.14, "tensor": [[-1.78, 0, 0], [0, -2.09, 0], [0, 0, -2.55]]}, {"site": "O2", "mean": -2.19, "tensor": [[-1.82, 0, 0], [0, -2.6, -0.46], [0, -0.48, -2.15]]}]}, "ground_state": {"method": "r²SCAN+U", "program": "dft", "energy_above_hull_meV_per_atom": 0, "magnetic_order": "antiferromagnetic"}, "notes_on_the_results": {"notes": ["Those differ slightly, which adds to the error of any difference between the runs, and can by itself fail a check.", "The field's k-mesh was a little too coarse. So HSE06's response is corrected by half of the change that PBEsol+U shows from that mesh to a converged one, since HSE06's electronic permittivity changed by about that share in our tests. Uncorrected, the mean electronic permittivity is 3.79."]}, "run_times": {"this_property": ["HSE06 single point (60 atoms, 6 k-points, spin-polarised): 29 min on 16 vCPUs (AMD EPYC).", "HSE06 DFPT permittivity and Born charges with their ground state (60 atoms, 6 k-points, spin-polarised): 1.7 h on 32 vCPUs (AMD EPYC).", "PBEsol+U single point, 3 runs (60 atoms, spin-polarised): from 17 s (12 k-points) to 38 s (48 k-points) on 16 vCPUs (AMD EPYC), summing to 74 s.", "PBEsol+U search for the lowest filling of the orbitals (60 atoms, 4 k-points, spin-polarised, light settings): 2.7 min on 16 vCPUs (AMD EPYC).", "PBEsol+U single point with band energies, 2 runs (60 atoms, 48 k-points, spin-polarised): 76 s (bands at 14 k-points) and 98 s (bands at 40 k-points) on 16 vCPUs (AMD EPYC).", "PBEsol+U DFPT permittivity and Born charges with their ground state (60 atoms, 6 k-points, spin-polarised): 10 min on 16 vCPUs (AMD EPYC).", "PBEsol+U DFPT permittivity and Born charges with their ground state (60 atoms, 24 k-points, further k-points of its own for the field's response, spin-polarised): 12 min on 16 vCPUs (AMD EPYC).", "Together these used 70 vCPU-hours."]}}